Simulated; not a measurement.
{"formula": "MnRhAsO6", "space_group": "P-31c", "property": "electric field gradients and quadrupole couplings", "method": {"name": "r²SCAN+U (U = 1.7 eV on Mn)", "program": "dft", "known_error": "In our tests on 74 crystals, none a known magnet or with a U, 83 quadrupole couplings lay typically 10% from the measured ones, but small ones can be far off, and in four salts with nearly degenerate d orbitals Fe's Mössbauer splittings were mostly 1.6 to 3 times too large."}, "notes": ["The gradients are for atoms at rest. Vzz is the tensor's principal value of largest size. A coupling is the size of eQVzz/h, for the isotope's tabulated quadrupole moment Q (Stone, IAEA, INDC(NDS)-0833, 2021).", "The gradients are those of the magnetic state, whose order, uneven filling of the orbitals or slight distortion can give a site a gradient or an asymmetry that the structure's symmetry forbids. Where it makes a site's atoms differ, the largest is given. An NQR line leaves out the hyperfine field of that order, which would split it.", "The remaining notes are on the crystal's structure and ground state.", "r²SCAN+U can choose the wrong magnetic order, or give one to a crystal that really has none."], "caution": "Some of these results are doubtful; see the notes after them.", "structure": {"cell": {"a": 4.938, "c": 8.734}, "sites": [["Mn", "2b", 0, 0, 0], ["Rh", "2c", "1/3", "2/3", 0.25], ["As", "2d", "2/3", "1/3", 0.25], ["O", "12i", 0.0186, 0.3624, 0.6328]], "relaxed_in": "r²SCAN+U (U = 1.7 eV on Mn)", "starting_structure": "a calculated one from the Alexandria database"}, "values": {"sites": {"Mn": {"Vzz_1e21_V_per_m2": 0.03}, "Rh": {"Vzz_1e21_V_per_m2": null}, "As": {"Vzz_1e21_V_per_m2": 1.99, "asymmetry": 0.0, "Vzz_axis": "along c", "isotope": "75As", "quadrupole_coupling_size_MHz": 15.0, "highest_NQR_line_MHz": 7.48}, "O": {"Vzz_1e21_V_per_m2": -11.1, "asymmetry": 0.28, "isotope": "17O", "quadrupole_coupling_size_MHz": 6.86, "highest_NQR_line_MHz": 2.03}}}, "ground_state": {"method": "r²SCAN+U", "program": "dft", "energy_above_hull_meV_per_atom": 93, "magnetic_order": "ferrimagnetic", "kind_of_order_is_decided_in_this_method": false}, "notes_on_the_results": {"notes": ["In 10²¹ V/m², Vzz comes out as −0.05 (asymmetry 0.00) at Rh. That isn't given as a value, since it changes much with the k-points.", "By Löwdin's projections, As's p orbital along the axis of Vzz holds 0.64 electrons, and the two across it 0.67 each on average. These counts move charge from anions to cations, so they compare only between sites with like neighbours, and to about 0.03 electron. In our tests an imbalance of under 0.2 electron followed the gradient poorly.", "At Mn and O, a coarser mesh of k-points may change the gradient by up to a quarter, or by 0.04 × 10²¹ V/m² where it is small.", "At Mn the asymmetry comes out as 0.00, and 55Mn's coupling and highest NQR line as 0.254 and 0.076 MHz. Only Vzz is given as a value, and it shows only that the gradient is near zero, since in a metal so small a one may be mostly the k-mesh's noise.", "The remaining notes are on the crystal's structure and ground state.", "The electrons with a U may settle in several states, and this is the lowest that a search found in this cell.", "The crystal comes out as a metal with its U, which suits insulators: a U favours moments, and an order of charges or orbitals that would open a gap can be missed.", "The ground state leaves out spin–orbit coupling, which is strong on Rh, and can change or remove the moments, and with them the order and any gap."]}, "run_times": {"this_property": ["r²SCAN+U single point with electric field gradients, 2 runs (18 atoms, spin-polarised): 40 s (600 k-points) and 53 s (1,296 k-points) on 16 vCPUs (AMD EPYC).", "r²SCAN+U single point (18 atoms, 768 k-points, spin-polarised): 69 s on 16 vCPUs (AMD EPYC).", "Together these used 43 vCPU-minutes."]}}